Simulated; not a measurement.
{"property": "capture of carriers at a defect's level", "host": "Hf₀.₅Zr₀.₅O₂ in hafnia's polar orthorhombic form, with Hf and Zr in alternate (001) planes", "formula": "HfZrO4", "space_group": "Pc", "defect": "Si on a site of Hf next to a vacancy of Zr", "symbol": "Si_Hf–v_Zr", "level": "(0/-1)", "series": ["Capture at the levels of Si_Hf–v_Zr in Hf₀.₅Zr₀.₅O₂ in hafnia's polar orthorhombic form, with Hf and Zr in alternate (001) planes", "Capture at the (0/-1) level of Si_Hf in Hf₀.₅Zr₀.₅O₂ in hafnia's polar orthorhombic form, with Hf and Zr in alternate (001) planes, alone and with a neighbouring defect", "Capture at the (0/-1) level of v_Zr in Hf₀.₅Zr₀.₅O₂ in hafnia's polar orthorhombic form, with Hf and Zr in alternate (001) planes, alone and with a neighbouring defect"], "method": "Every value is calculated by DFT, and not measured, in our plane-wave PAW DFT code. Each is under its method's name: the screened hybrid HSE06; DD-r²SCAN, which is r²SCAN with a share of 1/ε∞ = 0.205 of unscreened exact exchange; the middle-range hybrid HISS; or plain r²SCAN, whose gap is too narrow. The cell has 144 sites, on r²SCAN's lattice, with one mean-value k-point and smooth cutoffs centred on 510 eV (HSE06 and HISS) and 540 eV (DD-r²SCAN and r²SCAN). Each charge's start came from a search of many sites, shapes and spins in r²SCAN and HSE06, on an earlier build. HSE06 relaxed those starts. To find two states that a downhill path joins, one charge's structure is then given the other charge and relaxed. Each method relaxed both states at those spins, and followed each along the line through the minima, with closed shells kept unpolarised. Lower electronic states were searched for at both minima's structures, and not at the other points. The points take a looser SCF tolerance than the default, which moved a test's energy by under 0.2 meV. Where the carrier leaves its orbital on the defect, the difference of the two curves is extended as a straight line. Levels have Kumagai and Oba's correction (Phys. Rev. B 89, 195205), and count from that method's own band edges. The ions beyond the cell are added, as a second vibration that a point charge displaces, to the relaxation energies, Huang–Rhys factors, light, barriers and cross-sections. Cross-sections follow Alkauskas, Yan and Van de Walle (Phys. Rev. B 90, 075202), on each method's anharmonic curves. All take HSE06's electron–phonon coupling with the bands within 26 meV of the edge, uncorrected for the cell's charge, and a point charge's Sommerfeld factor at HSE06's harmonic mean mass. That analysis is by our own code. There is no spin–orbit coupling, dispersion term, vibrational entropy or narrowing of the gap by vibrations.", "lab_check": {"result": "This kind missed most of the marks that were set before it was compared with measurements. Only its levels passed. The figures are HSE06's, mostly for Si, Ge and GaN, and no gate oxide or silicon nitride was checked.", "levels": "Passed in HSE06 and DD-r²SCAN, and missed in the other two. 55 of 57 were found, and missed by 0.13 eV on average (10% of the gap), and by up to 0.67. DD-r²SCAN's missed by 0.13, HISS's by 0.18 and r²SCAN's by 0.28. Differences within a host missed by 0.14 eV, which is 90% of their mean size, though those over 0.2 eV had the right sign in 93% of pairs. The only three in oxides (Ga₂O₃ and ZnO) were all about 0.4 eV too shallow (34 to 71% of their depth). HSE06's gaps of GaN and AlN are 8% too narrow, and the other hybrids' 5 to 16% too wide. Oxides' gaps may be further off.", "relaxation_energies": "Missed. 20 were too large by 0.17 eV on average (53% of the measured mean), as an offset and not a factor, and the other hybrids' were larger still. In GaN about 0.07 eV of that comes from how the measured ones are defined. Changes within a host were good to 28%, and those over 0.1 eV had the right sign in 96% of pairs. Ten phonon energies were 37% too low, largely as they leave out the ions beyond the cell.", "light": "Missed. All 16 energies were too low, by 0.45 eV on average (17%; DD-r²SCAN's missed by 12% and HISS's by 11%) and by up to 1.3 in ZnO, though changes over 0.2 eV within a host all had the right sign. Ten widths in GaN were within 11% on average, but their order was unreliable.", "cross_sections": "Missed badly. 30 of 44 got a value. The 16 that release under three times their relaxation energy were off by a median factor of 10, and by up to 10⁵. The other 14 were off by a median factor of about 6,000, and by up to 10¹⁰ or more, nearly all too low, as were all 7 at attractive centres.", "barriers": "Missed. The cross-sections' own had a value for only 11, which missed by 0.02 eV on average, or as much as their size. Of the 16 classical barriers on the curves, 8 were under 0.1 eV, and the rest were 0.12 to 2.3 eV. So a high barrier or a small cross-section here doesn't show that the real capture is slow."}, "known_error": "A random sample, of 69 levels of 25 defects, was repeated in HSE06 in a cell about twice as large, at one k-point. In gaps over 2 eV the levels moved by 0.3% of the gap on average, the relaxation energies by 1.5% of their mean and the barriers by 5% of theirs. In narrower gaps those were 1.3%, 7% and 27%, the last mostly in a few cases. Cross-sections typically moved under twofold, but at worst by over 10⁵ (in Ge). By the later, fuller set of those repeats, about one in nine distances between the minima, and one in seven Huang–Rhys factors, moved by 10% or more. Searching 26 crossings in all coordinates changed their barriers by about 20% of their mean, and lowered 5 by over 0.1 eV. In a small cell, VASP's HSE06 repeated 172 sums of the two relaxation energies to 0.3% of their mean in the wider gaps, and to 0.5% in the narrower. In one more it ended in another electronic state, and was 55% higher. A barrier that rests on an extended curve is rough. Searching 61 defects again, with three times the random moves, found a lower state at 7 of their 183 stable charges (4%).", "definitions": "Q is the mass-weighted distance along the straight line from the higher charge's minimum (x = 0) to the lower's (x = 1). A charge's relaxation energy is its energy at the other's structure above its own minimum. Its phonon energy is from the cell's curvature along Q about that minimum, and its Huang–Rhys factor counts the phonons in its relaxation. A barrier on the curves is the least classical energy at which the two states meet, with the carrier at its band's edge. Tunnelling or a crossing off the line can make a real activation energy far lower, and a repulsive centre's field adds to it. Marcus's is (released − λ)²/4λ, for the mean relaxation energy λ, where the two are within twofold. A capture is inverted if it releases more than the final charge's relaxation energy. Light's energies are vertical ones, between the level and that band's edge. They're given where they lie in the gap and both charges keep the carrier on the defect, and don't show that it glows. A width is at half height, for a Gaussian. It takes one vibration along the line for all those in the cell, and so is narrower than they would give wherever soft and stiff ones both take part. A cross-section is for direct capture by many phonons alone, into one final structure, and is the coefficient over √(3kT/m), with the density-of-states mass. It leaves out capture through excited or hydrogen-like states, other vibrations, Auger capture and light, so a real one can be far larger. The carrier is taken to be in its band, though many oxides trap holes by themselves. A host's atom between the sites, with an empty site beside it, has sometimes just swung aside by about 1 Å, with its bonds whole. A small v is a vacancy.", "notes_with_values_in_HSE06_unless_they_name_another_method": ["In this host HSE06 traps a hole with no defect, about 0.35 eV from its band's edge. So a defect binds one only by as much as its level is deeper than that.", "Some of these results are doubtful; see the notes after them."], "band_gap_eV": {"HSE06": 5.62, "DD-r²SCAN": 6.33, "HISS": 6.49, "r²SCAN": 4.47}, "level_above_valence_band_eV": {"HSE06": 1.8, "DD-r²SCAN": 1.99, "HISS": 2.31, "r²SCAN": 0.95}, "distance_between_the_minima_u½Å": {"HSE06": 6.5, "DD-r²SCAN": 6.51, "HISS": 6.45, "r²SCAN": 6.54}, "longest_move_of_an_atom_Å": {"HSE06": 1.12, "DD-r²SCAN": 1.13, "HISS": 1.11, "r²SCAN": 1.14}, "part_of_each_relaxation_energy_from_ions_beyond_the_cell_eV": 0.29, "states": [{"charge": 0, "net_spin_μB": 0, "structure_in_HSE06": "One O lies 0.96 Å from a 7-fold site of Zr, with 2 O at 1.41 to 1.42 Å. One Si lies on a 7-fold site of Hf, with 4 O at 1.66 to 1.70 Å. A 3-fold site of O is empty, 1.99 Å from the O and 2.28 Å from the Si. Those two atoms are 3.64 Å apart.", "relaxation_is_a_rough_one_from_an_extended_curve_in": "r²SCAN", "relaxation_energy_eV": {"HSE06": 2.41, "DD-r²SCAN": 2.46, "HISS": 2.96, "r²SCAN": 1.57}, "phonon_energy_meV": {"HSE06": 43, "DD-r²SCAN": 42, "HISS": 49, "r²SCAN": 36}, "Huang_Rhys_factor": {"HSE06": 53.0, "DD-r²SCAN": 55.0, "HISS": 59.0, "r²SCAN": 39.0}}, {"charge": -1, "net_spin_μB": 1, "structure_in_HSE06": "One O lies between the sites, with 1 O at 1.29 Å, 1 Hf at 2.31 Å and 1 Zr at 2.63 Å. One Si lies on a 7-fold site of Hf, with 4 O at 1.67 to 1.70 Å. A 7-fold site of Zr is empty, 1.80 Å from the O and 3.63 Å from the Si. A 3-fold site of O is empty, 1.41 Å from the O and 2.28 Å from the Si. The two empty sites are 2.16 Å apart. Those two atoms are 3.46 Å apart.", "relaxation_is_a_rough_one_from_an_extended_curve_in": "HSE06, DD-r²SCAN, HISS and r²SCAN", "relaxation_energy_eV": {"HSE06": 4.74, "DD-r²SCAN": 4.89, "HISS": 3.38, "r²SCAN": 4.2}, "phonon_energy_meV": {"HSE06": 44, "DD-r²SCAN": 44, "HISS": 45, "r²SCAN": 44}, "Huang_Rhys_factor": {"HSE06": 100.0, "DD-r²SCAN": 110.0, "HISS": 72.0, "r²SCAN": 93.0}}], "electron_capture": {"reaction": "Si_Hf–v_Zr(0) + e⁻ → Si_Hf–v_Zr(-1)", "centre": "neutral", "energy_released_eV": {"HSE06": 3.82, "DD-r²SCAN": 4.34, "HISS": 4.18, "r²SCAN": 3.52}, "barrier_rests_on_an_extended_curve_in": "HSE06, DD-r²SCAN, HISS and r²SCAN", "barrier_on_the_curves_eV": {"HSE06": 0.07, "DD-r²SCAN": 0.02, "HISS": "0.1 to 1.8, by where the extension begins", "r²SCAN": 0.04}, "Marcus's_barrier_eV": {"HSE06": 0.0, "DD-r²SCAN": 0.03, "HISS": 0.08}, "no_cross_section": "No usable electron–phonon coupling was obtained."}, "hole_capture": {"reaction": "Si_Hf–v_Zr(-1) + h⁺ → Si_Hf–v_Zr(0)", "centre": "attractive", "energy_released_eV": {"HSE06": 1.8, "DD-r²SCAN": 1.99, "HISS": 2.31, "r²SCAN": 0.95}, "barrier_rests_on_an_extended_curve_in": "r²SCAN", "Marcus's_barrier_eV": {"HSE06": 0.22, "DD-r²SCAN": 0.19, "HISS": 0.06}, "no_cross_section": "No usable electron–phonon coupling was obtained."}, "agreement_between_methods": {"the_level_lies": {"in the gap's lower half": "HSE06, DD-r²SCAN, HISS and r²SCAN"}, "the_lower_barrier_on_the_curves_is": {"the electron's": "HSE06, DD-r²SCAN and r²SCAN"}, "the_electron's_capture_is": {"not inverted": "HSE06, DD-r²SCAN and r²SCAN", "inverted": "HISS"}, "the_hole's_capture_is": {"not inverted": "HSE06, DD-r²SCAN, HISS and r²SCAN"}, "range_of_λ_among_the_hybrids_as_percent_of_its_mean": 14}, "atoms_in_HSE06": {"orbital_that_takes_the_carrier": "By Löwdin's projections at x = 0.5 and one k-point, which can make like atoms differ, it has 43% on O1 (mostly p), 27% on O3 (mostly p) and 14% on O2 (mostly p), and 2% on the half of the atoms that is furthest from the defect.", "bonds_and_near_distances_that_change_most_Å_from_0_to_-1": ["Hf1–O1 3.461 → 2.315", "O1–O3 1.420 → 2.515", "Hf2–O2 2.151 → 2.529", "Zr1–O1 2.980 → 2.630", "Hf3–O3 2.242 → 1.963", "Zr2–O12 3.159 → 2.927"], "columns": "atom | place at x = 0, in Å from the defect's middle | move to x = 1, in Å | moments at x = 0 and 1, in μB | Bader charges likewise", "nearest_atoms": ["O1 | 0.81 -0.23 -1.59 | 0.15 -0.78 0.80 | 0.00 0.48 | -0.03 -0.37", "Si1 | -1.36 0.58 1.22 | 0.03 0.03 0.01 | 0.00 0.00 | 3.27 3.27", "O2 | 1.76 -1.08 -2.20 | 0.04 0.04 0.42 | 0.00 0.43 | -0.73 -0.42", "O3 | -0.45 -0.44 -2.23 | -0.29 -0.16 -0.38 | 0.00 0.00 | -0.74 -1.27", "O4 | -0.48 1.59 0.22 | 0.05 0.03 0.02 | 0.00 0.00 | -1.55 -1.56", "O5 | -2.00 -0.70 0.37 | 0.05 0.04 -0.02 | 0.00 0.00 | -1.57 -1.57", "O6 | -0.54 -0.31 2.42 | 0.00 0.01 0.00 | 0.00 0.00 | -1.57 -1.57", "O7 | -2.41 1.53 2.17 | 0.02 0.02 0.01 | 0.00 0.00 | -1.55 -1.55", "Hf1 | 1.51 -2.16 1.19 | 0.00 0.03 -0.04 | 0.00 0.01 | 2.75 2.76", "O8 | 3.02 -0.99 0.35 | 0.20 -0.09 0.12 | 0.00 0.00 | -1.37 -1.36", "O9 | -3.01 1.86 -0.32 | 0.02 -0.02 0.00 | 0.00 0.00 | -1.32 -1.33", "O10 | 0.20 2.19 2.59 | -0.01 0.01 0.03 | 0.00 0.00 | -1.34 -1.34", "O11 | -0.11 -2.90 -0.09 | -0.05 -0.14 0.01 | 0.00 0.03 | -1.41 -1.38", "Zr1 | -1.53 -2.07 -1.41 | 0.10 0.17 -0.01 | 0.00 0.00 | 2.75 2.72", "Hf2 | 1.41 -2.05 -4.09 | -0.07 0.02 0.03 | 0.00 0.01 | 2.77 2.78", "Hf3 | -1.13 0.76 -4.00 | -0.04 -0.04 -0.01 | 0.00 0.00 | 2.78 2.78", "O12 | -2.07 -0.99 -4.70 | -0.13 0.07 -0.18 | 0.00 0.00 | -1.39 -1.38", "Zr2 | -4.16 0.60 -6.45 | 0.01 -0.01 -0.01 | 0.00 0.00 | 2.74 2.74"]}, "curves_in_HSE06": {"columns": "x | Q in u½Å | the cell's energy in eV above its own minimum, of Si_Hf–v_Zr(0) | of Si_Hf–v_Zr(-1). Brackets mark a point that the curve leaves out, as one charge's electrons are changing their state there or before it, and a dash one that wasn't obtained.", "points": ["-0.52 | -3.41 | 2.458 | –", "-0.36 | -2.37 | 1.357 | –", "-0.24 | -1.54 | 0.598 | –", "-0.13 | -0.82 | 0.167 | (3.953)", "0.00 | 0.00 | 0.000 | (3.758)", "0.10 | 0.65 | 0.093 | (3.452)", "0.20 | 1.30 | 0.336 | 2.806", "0.30 | 1.95 | 0.673 | 2.169", "0.40 | 2.60 | 1.055 | 1.697", "0.50 | 3.25 | 1.448 | 1.375", "0.60 | 3.90 | 1.725 | 1.154", "0.70 | 4.55 | 1.875 | 0.748", "0.80 | 5.20 | 1.959 | 0.343", "0.90 | 5.85 | 2.025 | 0.090", "1.00 | 6.50 | 2.127 | 0.000", "1.13 | 7.33 | 2.427 | 0.165", "1.24 | 8.05 | 2.952 | 0.633", "1.34 | 8.73 | (3.763) | 1.439", "1.44 | 9.39 | (4.932) | 2.650"]}, "host_crystal": {"primitive_cell_Å": ["0.0000 5.0511 0.0000", "-0.0077 0.0000 5.0781", "5.2654 0.0000 -0.0080"], "supercell_matrix": [[-2, 1, -1], [1, -2, -1], [-1, -2, 1]], "nearest_image_Å": 12.5, "means_over_directions_in_r²SCAN": {"optical_permittivity": 4.88, "static_permittivity": 23.6, "mean_longitudinal_optical_phonon_meV": 83}, "masses_of_one_band_and_valley_in_HSE06": {"electron": {"density_of_states": 1.8, "harmonic_mean": 1.8}, "hole": {"density_of_states": 2.5, "harmonic_mean": 1.7}}}, "notes_on_the_results": {"notes_with_values_in_HSE06_unless_they_name_another_method": ["The search for starts, in HSE06 or r²SCAN, met a state well under its own lowest Si_Hf–v_Zr(0), at this charge or another, in which the host had rearranged further or another defect had formed. That state wasn't taken as a start.", "At the other charge's structure Si_Hf–v_Zr(0) has a lower electronic state than the one whose values are given: by 0.65 eV in HSE06 (net spin 2 μB), 0.78 eV in DD-r²SCAN (net spin 2 μB) and 0.85 eV in HISS (net spin 2 μB).", "Si_Hf–v_Zr(-1) is never the lowest charge (a negative U), by at least 0.12 eV: 0 and -4 are equal at 1.68 eV from the valence band's edge.", "The search for starts, in HSE06 or r²SCAN, met a state a little under its own lowest Si_Hf–v_Zr(-1), at this charge or another, in which the host had rearranged further or another defect had formed. That state wasn't taken as a start.", "When the search's Si_Hf–v_Zr(0), which is 0.43 eV above the lowest, was given an electron, it relaxed to a state 0.59 eV above the lowest Si_Hf–v_Zr(-1).", "In HSE06, DD-r²SCAN, HISS and r²SCAN the carrier changes its orbital on the defect between the minima. The curves keep to one orbital, so barriers beyond that change are less sure.", "In HSE06, DD-r²SCAN and HISS an atom moves by over 0.6 Å, so one straight vibration describes the change only roughly.", "In r²SCAN a curve has a hump between the minima, so the straight line is a poor path, and its barriers, phonon energies and cross-sections may be far off."]}, "run_times": ["HSE06 relaxation and search for lower electronic states in our DFT code, 4 runs (143 atoms): 30 to 64 s each on one H100.", "HSE06 in our DFT code: both charges' relaxations, the points of both curves, and the searches for lower electronic states (143 atoms): 411 s on one H100.", "HSE06 relaxation of the perfect supercell, and band edges in the primitive cell, in our DFT code (144 atoms): 24 s on one H200.", "HSE06 electron–phonon couplings with the band edges in our DFT code (143 atoms): 76 s on one H100.", "DD-r²SCAN in our DFT code: both charges' relaxations, the points of both curves, and the searches for lower electronic states (143 atoms): 706 s on one H100.", "DD-r²SCAN relaxation of the perfect supercell, and band edges in the primitive cell, in our DFT code (144 atoms): 24 s on one H200.", "HISS in our DFT code: both charges' relaxations, the points of both curves, and the searches for lower electronic states (143 atoms): 490 s on one H100.", "HISS relaxation of the perfect supercell, and band edges in the primitive cell, in our DFT code (144 atoms): 34 s on one H200.", "r²SCAN in our DFT code: both charges' relaxations, the points of both curves, and the searches for lower electronic states (143 atoms): 1,567 s on 32 vCPUs (AMD EPYC 9755).", "r²SCAN relaxation of the perfect supercell, and band edges in the primitive cell, in our DFT code (144 atoms): 17 s on 32 vCPUs (AMD EPYC)."]}